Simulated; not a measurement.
{"series": "Selective deposition: a layer of iPrOH [isopropanol] on each surface", "what_changes": "the surface", "about": "These values are gathered from the members' own records, and the series may have further members that aren't given here. A pair of members is compared in the methods that have both. The methods disagree on it if two put it in opposite orders, each by more than any stated margin, and it's otherwise too close to tell if one is within that margin. Signs are counted likewise. A percentage is null where the mean size is within the margin. Agreement between methods doesn't show that they're right.", "quantities": [{"quantity": "the energy of adding the first molecule, in eV", "methods_and_checks": [{"for": ["amorphous Al₂O₃ with 7.2 OH per nm²", "amorphous HfO₂ with 6.7 OH per nm²", "amorphous SiO₂ with 4.1 OH per nm²", "amorphous Si₃N₄ with 4.3 NH₂ and 4.3 NH per nm²", "methylated amorphous SiO₂ (a model of SiOCH), with 2.8 Si–CH₃ and 1.4 OH per nm²"], "about": "Plane-wave PAW DFT on slabs in the DFT code, with no zero-point terms. Learned potentials proposed the packings, r²SCAN+rVV10 relaxed them, and any other method is a single point on those. Each energy is that of its own equation, and the full layer is by our own criterion. A lower packing may exist. This method's transition states missed our check against measurements: r²SCAN+rVV10 put 18 of 19, mostly of small molecules on silicon and metals, lower against the gas than experiments do, and was off by 0.38 eV on average (76% of their mean size, or 3.7 decades in a rate at 250 °C), and rev-vdW-DF2 by 0.30 eV (59%). A second check judged r²SCAN+rVV10's mean errors by pass marks that we fixed beforehand. Its measurements are mostly of small molecules, and its desorptions mostly of weakly bound ones, near 200 K. The 55 free-energy barriers to desorption from metals were 22% off, mostly too high, which passes, but is no better than guessing one value for all (rev-vdW-DF2 was 30% off, mostly too low, and misses). Without Au and Ag r²SCAN+rVV10's error is 32%, which would miss. The 31 on bare oxides and graphite were 18% off, which passes (rev-vdW-DF2 was 29% off, and misses). The 20 prefactors of desorption were 1.5 decades off, mostly too high, which only just passes, but is no better than guessing one value for all. The 16 free-energy barriers to a first reaction on metals were 26% off, mostly too low, which misses (rev-vdW-DF2 was 26% off, mostly too low, and misses). The 14 free-energy barriers to a layer's decomposition on metals were 51% off, mostly too high, which misses, and is no better than guessing one value for all (rev-vdW-DF2 was 50% off, and misses). The worst was four times too high, in a perfect layer that left its fragments no free site, and 3 more layers gave no value. The 10 chances that a precursor reacts at a collision were 4.2 decades off, too high in 8, which misses, and is no better than guessing one value for all (rev-vdW-DF2 was 4.0 decades off, too high in 8, and misses). About half of those references are our estimates from the dose that saturates a face, whereas the calculation is for its best site. The 12 chances that H₂ or CH₄ reacts at a collision with a metal were 1.6 decades off, too high in 12, which passes (rev-vdW-DF2 was 1.0 decades off, too high in 10, and passes). The 43 full layers' densities were 27% off, which misses. On metals the outcome was right for 42 of 43 molecules that react on heating, and 18 of 27 that leave whole, which misses. Another 5 of its slowest cases hadn't ended. No rate was checked for a precursor of Mo, Ru or Hf, on a native oxide, or for any precursor on a layer. These are calculated steps on ideal slabs, and no forecast of whether or where a film grows, even where the methods agree. A rule that we built on such steps called 22 of 50 published cases of selective deposition rightly (44%), where always saying “no selectivity” gets 25."}, {"for": ["bare Cu(111)", "bare Mo(110)", "bare Ru(0001)", "bare TiN(100)", "bare W(110)"], "about": "Plane-wave PAW DFT on slabs in the DFT code, with no zero-point terms. Learned potentials proposed the packings, r²SCAN+rVV10 relaxed them, and any other method is a single point on those. Each energy is that of its own equation, and the full layer is by our own criterion. A lower packing may exist. This method's transition states missed our check against measurements: r²SCAN+rVV10 put 18 of 19, mostly of small molecules on silicon and metals, lower against the gas than experiments do, and was off by 0.38 eV on average (76% of their mean size, or 3.7 decades in a rate at 250 °C), and rev-vdW-DF2 by 0.30 eV (59%). A second check judged r²SCAN+rVV10's mean errors by pass marks that we fixed beforehand. Its measurements are mostly of small molecules, and its desorptions mostly of weakly bound ones, near 200 K. The 55 free-energy barriers to desorption from metals were 22% off, mostly too high, which passes, but is no better than guessing one value for all (rev-vdW-DF2 was 30% off, mostly too low, and misses). Without Au and Ag r²SCAN+rVV10's error is 32%, which would miss. The 31 on bare oxides and graphite were 18% off, which passes (rev-vdW-DF2 was 29% off, and misses). The 20 prefactors of desorption were 1.5 decades off, mostly too high, which only just passes, but is no better than guessing one value for all. The 16 free-energy barriers to a first reaction on metals were 26% off, mostly too low, which misses (rev-vdW-DF2 was 26% off, mostly too low, and misses). The 14 free-energy barriers to a layer's decomposition on metals were 51% off, mostly too high, which misses, and is no better than guessing one value for all (rev-vdW-DF2 was 50% off, and misses). The worst was four times too high, in a perfect layer that left its fragments no free site, and 3 more layers gave no value. The 10 chances that a precursor reacts at a collision were 4.2 decades off, too high in 8, which misses, and is no better than guessing one value for all (rev-vdW-DF2 was 4.0 decades off, too high in 8, and misses). About half of those references are our estimates from the dose that saturates a face, whereas the calculation is for its best site. The 12 chances that H₂ or CH₄ reacts at a collision with a metal were 1.6 decades off, too high in 12, which passes (rev-vdW-DF2 was 1.0 decades off, too high in 10, and passes). The 43 full layers' densities were 27% off, which misses. On metals the outcome was right for 42 of 43 molecules that react on heating, and 18 of 27 that leave whole, which misses. Another 5 of its slowest cases hadn't ended. No rate was checked for a precursor of Mo, Ru or Hf, on a native oxide, or for any precursor on a layer. The agreement is also counted without RPBE, for lack of a dispersion term. These are calculated steps on ideal slabs, and no forecast of whether or where a film grows, even where the methods agree. A rule that we built on such steps called 22 of 50 published cases of selective deposition rightly (44%), where always saying “no selectivity” gets 25."}], "members": [{"member": "amorphous Al₂O₃ with 7.2 OH per nm²", "note": "iPrOH + OH* → C₃H₇O* + H₂O, up to 3.6 per nm².", "r²SCAN+rVV10": -0.29, "rev-vdW-DF2": -0.28, "optB88-vdW": -0.39, "HSE06-D3(BJ)": -0.33, "ωB97M-V": -0.35}, {"member": "amorphous HfO₂ with 6.7 OH per nm²", "note": "iPrOH + OH* → C₃H₇O* + H₂O, up to 5.0 per nm². Its own record lists a doubt.", "r²SCAN+rVV10": -0.2, "rev-vdW-DF2": -0.16, "optB88-vdW": -0.26, "HSE06-D3(BJ)": -0.26, "ωB97M-V": -0.23}, {"member": "amorphous SiO₂ with 4.1 OH per nm²", "note": "iPrOH → C₃H₇O* + H*, up to 1.4 per nm². Each opens a bond of the face's. Its own record lists a doubt.", "r²SCAN+rVV10": -1.43, "rev-vdW-DF2": -1.35, "optB88-vdW": -1.52, "HSE06-D3(BJ)": -1.41, "ωB97M-V": -1.42}, {"member": "amorphous Si₃N₄ with 4.3 NH₂ and 4.3 NH per nm²", "note": "iPrOH → C₃H₇O* + H*, up to 1.7 per nm². Each opens a bond of the face's. Its own record lists a doubt.", "r²SCAN+rVV10": -1.88, "rev-vdW-DF2": -1.7, "optB88-vdW": -1.87, "HSE06-D3(BJ)": -1.83, "ωB97M-V": -1.88}, {"member": "bare Cu(111)", "note": "iPrOH → C₃H₇O* + ½ H₂ (scission of its O–H bond), up to 3.4 per nm².", "r²SCAN+rVV10": -0.74, "rev-vdW-DF2": -0.41, "optB88-vdW": -0.53, "RPBE": 0.59}, {"member": "bare Mo(110)", "note": "iPrOH → C₃H₇O* + ½ H₂ (scission of its O–H bond), up to 3.9 per nm². Its own record lists a doubt.", "r²SCAN+rVV10": -2.12, "rev-vdW-DF2": -1.96, "optB88-vdW": -2.04, "RPBE": -0.9}, {"member": "bare Ru(0001)", "note": "iPrOH → C₃H₇O* + ½ H₂ (scission of its O–H bond), up to 3.8 per nm².", "r²SCAN+rVV10": -1.24, "rev-vdW-DF2": -1.09, "optB88-vdW": -1.18, "RPBE": -0.09}, {"member": "bare TiN(100)", "note": "iPrOH → C₃H₇O* + ½ H₂ (scission of its O–H bond at the face's N), up to 5.0 per nm². Its own record lists a doubt.", "r²SCAN+rVV10": -1.5, "rev-vdW-DF2": -1.26, "optB88-vdW": -1.45, "RPBE": -0.49}, {"member": "bare W(110)", "note": "iPrOH → C₃H₇O* + ½ H₂ (scission of its O–H bond), up to 4.0 per nm².", "r²SCAN+rVV10": -1.94, "rev-vdW-DF2": -1.75, "optB88-vdW": -1.84, "RPBE": -0.7}, {"member": "methylated amorphous SiO₂ (a model of SiOCH), with 2.8 Si–CH₃ and 1.4 OH per nm²", "note": "iPrOH + OH* → C₃H₇O* + H₂O, up to 0.7 per nm². Its own record lists a doubt.", "r²SCAN+rVV10": -0.27, "rev-vdW-DF2": -0.27, "optB88-vdW": -0.39, "HSE06-D3(BJ)": -0.32, "ωB97M-V": -0.33}], "agreement": {"margin": 0.03, "all methods but RPBE": {"on_each_member's_sign": {"agree": 10, "disagree": 0}, "on_each_pair's_order": {"agree": 42, "disagree": 1, "too_close_to_tell": 2}}, "all methods": {"on_each_member's_sign": {"agree": 9, "disagree": 1}, "on_each_pair's_order": {"agree": 42, "disagree": 1, "too_close_to_tell": 2}}, "rev-vdW-DF2 against r²SCAN+rVV10": {"on_each_member's_sign": {"agree": 10, "disagree": 0}, "on_each_pair's_order": {"agree": 43, "disagree": 1, "too_close_to_tell": 1}, "mean_difference": 0.138, "mean_absolute_difference_as_percent_of_the_mean_size": 11.9, "mean_absolute_difference_in_changes_between_members_as_percent_of_their_mean_size": 14.3}, "optB88-vdW against r²SCAN+rVV10": {"on_each_member's_sign": {"agree": 10, "disagree": 0}, "on_each_pair's_order": {"agree": 42, "disagree": 1, "too_close_to_tell": 2}, "mean_difference": 0.014, "mean_absolute_difference_as_percent_of_the_mean_size": 7.6, "mean_absolute_difference_in_changes_between_members_as_percent_of_their_mean_size": 14.3}, "HSE06-D3(BJ) against r²SCAN+rVV10": {"on_each_member's_sign": {"agree": 5, "disagree": 0}, "on_each_pair's_order": {"agree": 9, "disagree": 0, "too_close_to_tell": 1}, "mean_difference": -0.016, "mean_absolute_difference_as_percent_of_the_mean_size": 5.4, "mean_absolute_difference_in_changes_between_members_as_percent_of_their_mean_size": 6.4}, "ωB97M-V against r²SCAN+rVV10": {"on_each_member's_sign": {"agree": 5, "disagree": 0}, "on_each_pair's_order": {"agree": 9, "disagree": 0, "too_close_to_tell": 1}, "mean_difference": -0.028, "mean_absolute_difference_in_changes_between_members_as_percent_of_their_mean_size": 4.4}, "RPBE against r²SCAN+rVV10": {"on_each_member's_sign": {"agree": 4, "disagree": 1}, "on_each_pair's_order": {"agree": 10, "disagree": 0}, "mean_difference": 1.19, "mean_absolute_difference_as_percent_of_the_mean_size": 78.9, "mean_absolute_difference_in_changes_between_members_as_percent_of_their_mean_size": 21.1}}}, {"quantity": "the mean energy of adding a molecule, up to the full layer, in eV", "methods_and_checks": [{"for": ["amorphous Al₂O₃ with 7.2 OH per nm²", "amorphous HfO₂ with 6.7 OH per nm²", "amorphous SiO₂ with 4.1 OH per nm²", "amorphous Si₃N₄ with 4.3 NH₂ and 4.3 NH per nm²", "methylated amorphous SiO₂ (a model of SiOCH), with 2.8 Si–CH₃ and 1.4 OH per nm²"], "about": "Plane-wave PAW DFT on slabs in the DFT code, with no zero-point terms. Learned potentials proposed the packings, r²SCAN+rVV10 relaxed them, and any other method is a single point on those. Each energy is that of its own equation, and the full layer is by our own criterion. A lower packing may exist. This method's transition states missed our check against measurements: r²SCAN+rVV10 put 18 of 19, mostly of small molecules on silicon and metals, lower against the gas than experiments do, and was off by 0.38 eV on average (76% of their mean size, or 3.7 decades in a rate at 250 °C), and rev-vdW-DF2 by 0.30 eV (59%). A second check judged r²SCAN+rVV10's mean errors by pass marks that we fixed beforehand. Its measurements are mostly of small molecules, and its desorptions mostly of weakly bound ones, near 200 K. The 55 free-energy barriers to desorption from metals were 22% off, mostly too high, which passes, but is no better than guessing one value for all (rev-vdW-DF2 was 30% off, mostly too low, and misses). Without Au and Ag r²SCAN+rVV10's error is 32%, which would miss. The 31 on bare oxides and graphite were 18% off, which passes (rev-vdW-DF2 was 29% off, and misses). The 20 prefactors of desorption were 1.5 decades off, mostly too high, which only just passes, but is no better than guessing one value for all. The 16 free-energy barriers to a first reaction on metals were 26% off, mostly too low, which misses (rev-vdW-DF2 was 26% off, mostly too low, and misses). The 14 free-energy barriers to a layer's decomposition on metals were 51% off, mostly too high, which misses, and is no better than guessing one value for all (rev-vdW-DF2 was 50% off, and misses). The worst was four times too high, in a perfect layer that left its fragments no free site, and 3 more layers gave no value. The 10 chances that a precursor reacts at a collision were 4.2 decades off, too high in 8, which misses, and is no better than guessing one value for all (rev-vdW-DF2 was 4.0 decades off, too high in 8, and misses). About half of those references are our estimates from the dose that saturates a face, whereas the calculation is for its best site. The 12 chances that H₂ or CH₄ reacts at a collision with a metal were 1.6 decades off, too high in 12, which passes (rev-vdW-DF2 was 1.0 decades off, too high in 10, and passes). The 43 full layers' densities were 27% off, which misses. On metals the outcome was right for 42 of 43 molecules that react on heating, and 18 of 27 that leave whole, which misses. Another 5 of its slowest cases hadn't ended. No rate was checked for a precursor of Mo, Ru or Hf, on a native oxide, or for any precursor on a layer. These are calculated steps on ideal slabs, and no forecast of whether or where a film grows, even where the methods agree. A rule that we built on such steps called 22 of 50 published cases of selective deposition rightly (44%), where always saying “no selectivity” gets 25."}, {"for": ["bare Cu(111)", "bare Mo(110)", "bare Ru(0001)", "bare TiN(100)", "bare W(110)"], "about": "Plane-wave PAW DFT on slabs in the DFT code, with no zero-point terms. Learned potentials proposed the packings, r²SCAN+rVV10 relaxed them, and any other method is a single point on those. Each energy is that of its own equation, and the full layer is by our own criterion. A lower packing may exist. This method's transition states missed our check against measurements: r²SCAN+rVV10 put 18 of 19, mostly of small molecules on silicon and metals, lower against the gas than experiments do, and was off by 0.38 eV on average (76% of their mean size, or 3.7 decades in a rate at 250 °C), and rev-vdW-DF2 by 0.30 eV (59%). A second check judged r²SCAN+rVV10's mean errors by pass marks that we fixed beforehand. Its measurements are mostly of small molecules, and its desorptions mostly of weakly bound ones, near 200 K. The 55 free-energy barriers to desorption from metals were 22% off, mostly too high, which passes, but is no better than guessing one value for all (rev-vdW-DF2 was 30% off, mostly too low, and misses). Without Au and Ag r²SCAN+rVV10's error is 32%, which would miss. The 31 on bare oxides and graphite were 18% off, which passes (rev-vdW-DF2 was 29% off, and misses). The 20 prefactors of desorption were 1.5 decades off, mostly too high, which only just passes, but is no better than guessing one value for all. The 16 free-energy barriers to a first reaction on metals were 26% off, mostly too low, which misses (rev-vdW-DF2 was 26% off, mostly too low, and misses). The 14 free-energy barriers to a layer's decomposition on metals were 51% off, mostly too high, which misses, and is no better than guessing one value for all (rev-vdW-DF2 was 50% off, and misses). The worst was four times too high, in a perfect layer that left its fragments no free site, and 3 more layers gave no value. The 10 chances that a precursor reacts at a collision were 4.2 decades off, too high in 8, which misses, and is no better than guessing one value for all (rev-vdW-DF2 was 4.0 decades off, too high in 8, and misses). About half of those references are our estimates from the dose that saturates a face, whereas the calculation is for its best site. The 12 chances that H₂ or CH₄ reacts at a collision with a metal were 1.6 decades off, too high in 12, which passes (rev-vdW-DF2 was 1.0 decades off, too high in 10, and passes). The 43 full layers' densities were 27% off, which misses. On metals the outcome was right for 42 of 43 molecules that react on heating, and 18 of 27 that leave whole, which misses. Another 5 of its slowest cases hadn't ended. No rate was checked for a precursor of Mo, Ru or Hf, on a native oxide, or for any precursor on a layer. The agreement is also counted without RPBE, for lack of a dispersion term. These are calculated steps on ideal slabs, and no forecast of whether or where a film grows, even where the methods agree. A rule that we built on such steps called 22 of 50 published cases of selective deposition rightly (44%), where always saying “no selectivity” gets 25."}], "members": [{"member": "amorphous Al₂O₃ with 7.2 OH per nm²", "note": "iPrOH + OH* → C₃H₇O* + H₂O, up to 3.6 per nm².", "r²SCAN+rVV10": -0.21, "rev-vdW-DF2": -0.21, "optB88-vdW": -0.33, "HSE06-D3(BJ)": -0.26, "ωB97M-V": -0.27}, {"member": "amorphous HfO₂ with 6.7 OH per nm²", "note": "iPrOH + OH* → C₃H₇O* + H₂O, up to 5.0 per nm². Its own record lists a doubt.", "r²SCAN+rVV10": -0.04, "rev-vdW-DF2": 0.0, "optB88-vdW": -0.13, "HSE06-D3(BJ)": -0.09, "ωB97M-V": -0.11}, {"member": "amorphous SiO₂ with 4.1 OH per nm²", "note": "iPrOH → C₃H₇O* + H*, up to 1.4 per nm². Each opens a bond of the face's. Its own record lists a doubt.", "r²SCAN+rVV10": -1.32, "rev-vdW-DF2": -1.25, "optB88-vdW": -1.4, "HSE06-D3(BJ)": -1.29, "ωB97M-V": -1.3}, {"member": "amorphous Si₃N₄ with 4.3 NH₂ and 4.3 NH per nm²", "note": "iPrOH → C₃H₇O* + H*, up to 1.7 per nm². Each opens a bond of the face's. Its own record lists a doubt.", "r²SCAN+rVV10": -1.74, "rev-vdW-DF2": -1.54, "optB88-vdW": -1.73, "HSE06-D3(BJ)": -1.66, "ωB97M-V": -1.74}, {"member": "bare Cu(111)", "note": "iPrOH → C₃H₇O* + ½ H₂ (scission of its O–H bond), up to 3.4 per nm².", "r²SCAN+rVV10": -0.67, "rev-vdW-DF2": -0.36, "optB88-vdW": -0.5, "RPBE": 0.77}, {"member": "bare Mo(110)", "note": "iPrOH → C₃H₇O* + ½ H₂ (scission of its O–H bond), up to 3.9 per nm². Its own record lists a doubt.", "r²SCAN+rVV10": -1.92, "rev-vdW-DF2": -1.76, "optB88-vdW": -1.9, "RPBE": -0.56}, {"member": "bare Ru(0001)", "note": "iPrOH → C₃H₇O* + ½ H₂ (scission of its O–H bond), up to 3.8 per nm².", "r²SCAN+rVV10": -1.13, "rev-vdW-DF2": -0.94, "optB88-vdW": -1.06, "RPBE": 0.26}, {"member": "bare TiN(100)", "note": "iPrOH → C₃H₇O* + ½ H₂ (scission of its O–H bond at the face's N), up to 5.0 per nm². Its own record lists a doubt.", "r²SCAN+rVV10": -1.55, "rev-vdW-DF2": -1.31, "optB88-vdW": -1.55, "RPBE": -0.19}, {"member": "bare W(110)", "note": "iPrOH → C₃H₇O* + ½ H₂ (scission of its O–H bond), up to 4.0 per nm².", "r²SCAN+rVV10": -1.71, "rev-vdW-DF2": -1.56, "optB88-vdW": -1.69, "RPBE": -0.33}, {"member": "methylated amorphous SiO₂ (a model of SiOCH), with 2.8 Si–CH₃ and 1.4 OH per nm²", "note": "iPrOH + OH* → C₃H₇O* + H₂O, up to 0.7 per nm². Its own record lists a doubt.", "r²SCAN+rVV10": -0.27, "rev-vdW-DF2": -0.27, "optB88-vdW": -0.39, "HSE06-D3(BJ)": -0.32, "ωB97M-V": -0.33}], "agreement": {"margin": 0.03, "all methods but RPBE": {"on_each_member's_sign": {"agree": 9, "disagree": 0, "too_close_to_tell": 1}, "on_each_pair's_order": {"agree": 44, "disagree": 0, "too_close_to_tell": 1}}, "all methods": {"on_each_member's_sign": {"agree": 7, "disagree": 2, "too_close_to_tell": 1}, "on_each_pair's_order": {"agree": 44, "disagree": 0, "too_close_to_tell": 1}}, "rev-vdW-DF2 against r²SCAN+rVV10": {"on_each_member's_sign": {"agree": 9, "disagree": 0, "too_close_to_tell": 1}, "on_each_pair's_order": {"agree": 44, "disagree": 0, "too_close_to_tell": 1}, "mean_difference": 0.136, "mean_absolute_difference_as_percent_of_the_mean_size": 12.9, "mean_absolute_difference_in_changes_between_members_as_percent_of_their_mean_size": 15.0}, "optB88-vdW against r²SCAN+rVV10": {"on_each_member's_sign": {"agree": 10, "disagree": 0}, "on_each_pair's_order": {"agree": 44, "disagree": 0, "too_close_to_tell": 1}, "mean_difference": -0.012, "mean_absolute_difference_as_percent_of_the_mean_size": 6.6, "mean_absolute_difference_in_changes_between_members_as_percent_of_their_mean_size": 12.7}, "HSE06-D3(BJ) against r²SCAN+rVV10": {"on_each_member's_sign": {"agree": 5, "disagree": 0}, "on_each_pair's_order": {"agree": 10, "disagree": 0}, "mean_difference": -0.008, "mean_absolute_difference_as_percent_of_the_mean_size": 7.3, "mean_absolute_difference_in_changes_between_members_as_percent_of_their_mean_size": 7.5}, "ωB97M-V against r²SCAN+rVV10": {"on_each_member's_sign": {"agree": 5, "disagree": 0}, "on_each_pair's_order": {"agree": 10, "disagree": 0}, "mean_difference": -0.034, "mean_absolute_difference_as_percent_of_the_mean_size": 5.9, "mean_absolute_difference_in_changes_between_members_as_percent_of_their_mean_size": 5.3}, "RPBE against r²SCAN+rVV10": {"on_each_member's_sign": {"agree": 3, "disagree": 2}, "on_each_pair's_order": {"agree": 10, "disagree": 0}, "mean_difference": 1.39, "mean_absolute_difference_as_percent_of_the_mean_size": 99.3, "mean_absolute_difference_in_changes_between_members_as_percent_of_their_mean_size": 6.2}}}]}